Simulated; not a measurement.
{"fragment": "SiHCl3", "formula": "SiHCl3", "covered_by": "acac*, 3 in the cell, or 1.9 a nm²", "abbreviations": {"acac": "acetylacetonate, C5H7O2"}, "face": "NiSi(111)", "about": "Part of a network of reactions for the thermal atomic layer deposition of NiSi on itself. The slab was cut from the crystal at rev-vdW-DF2's lattice (a = 5.156, b = 3.364, c = 5.600 Å), and is 8.2 Å thick, with its lowest 57% of atoms held and Ni and Si outermost. In rev-vdW-DF2 it had the lowest surface energy, by only 1 to 3%, of 39 endings of 9 low-index faces that aren't polar, each in its smallest cell, at chemical potentials midway between those of the film's equilibria with its two neighbouring solids. In rev-vdW-DF2's tests of this slab with Cl, CO and an adatom, a finer k-mesh than the energies' moved an energy of adsorption by up to 0.01 eV (0.8%), a wider cell (where the site was the same) by 0.009 eV (0.7%), and more held layers by 0.03 eV (2.3%), where the percentages are of those energies' mean size.", "method": "Plane-wave PAW DFT in our DFT code. rev-vdW-DF2 made the structures and vibrations, from starts that learned potentials proposed, and r²SCAN+rVV10, optB88-vdW and RPBE are single points on those structures. optB88-vdW is close kin to rev-vdW-DF2, so their agreement shows little. RPBE has no dispersion, so it binds large fragments too weakly, to the slab and to each other. A star marks what is adsorbed. Energies are electronic, with no zero-point energy unless they say so. PET-MAD ran with D3 dispersion. The slab is Ni56Si64, with its lowest 68 atoms held, in a cell of 1.54 nm² by 27.5 Å, with a dipole correction. Its k-mesh is 2×2 shifted for structures and 3×3 shifted for energies, which are extrapolated from a Gaussian smearing of 0.2 eV. Each energy had a search for lower electronic states. rev-vdW-DF2's also tested for a magnet, and the other methods have spin only where it found one. In a bond or a structure the slab's atoms are marked (s) and the layer's (l), and z is from the slab's highest atom under the layer alone. Atoms count as bonded within 1.22 times the sum of their covalent radii plus 0.1 Å, and hollows of different stacking aren't told apart. Wavenumbers are with the slab held still, so by the reduced mass the stretch of a bond to one of its atoms is too low, by up to about half where that atom is much the lighter. The layer is held still too, so the stretch of a heavy atom's bond to one of its light atoms can be several times too low. The layer's copies are spectators, and whatever the equation names is added to them. Every structure has that same count, which stay whole on the slab but are arranged anew, and its energy is taken against the layer alone, as its own search arranged it, which needn't be the lowest way. What is added can squeeze the spectators into the rest of a small cell, which can cost more than on a wide face at this coverage. Only a metal atom that is added, bare or in a complex, may bond to spectators, and not if one of its ligands is their like. Any other bond to one counts as another species, and so as another step. Whether such a layer would form, or last at a process's temperature, isn't tested here.", "the_layer_alone_in_rev-vdW-DF2": {"copies_by_their_bonds": {"C to 1 Ni; C to 1 Si; O to 1 Si (×2)": 2, "C to 1 Si (×2); O to 1 Ni; O to 1 Si": 1}}, "known_errors": ["Against 9 binding energies of H, O and small molecules on Ru, Rh and Ir, derived from measurements, the mean absolute error was 0.33 eV (29% of the mean size) in rev-vdW-DF2, 0.49 (43%) in r²SCAN+rVV10, 0.33 (29%) in optB88-vdW and 0.29 (25%) in RPBE. In rev-vdW-DF2, all of them were too strong. RPBE's error is mostly that of NH₃ and two alkanes, which it binds too weakly or not at all. In rev-vdW-DF2, 7 differences between them of over 0.2 eV (0.61 on average) were 25% off, and 100% had the right sign. So rev-vdW-DF2 missed our pass mark (0.2 eV and 25%, with differences under 50% off and 85% right in sign). Trends between faces are barely tested. No measured case had a halogen, a precursor or a large ligand, or was on Mo or a compound.", "That check is of clean faces. Among spectators only two values were checked, water's binding among O on Ru and CO's barrier to burning among O on Rh (with 0.44 of a layer, against the measured 0.5), and the mean absolute error was 0.18 eV (20% of the mean size) in rev-vdW-DF2, 0.33 (37%) in r²SCAN+rVV10, 0.18 (21%) in optB88-vdW and 0.27 (30%) in RPBE. These are too few for a pass.", "A lower arrangement may exist. A fragment that is no step's reactant has seldom had such a start.", "Of 161 random states and tops on covered faces, a search twice as long from another seed found one lower by over 0.1 eV for 29 (18%), by 1.12 eV at most, and only a higher one for 25. It found one for 1 of the 2 that had none.", "In 14 random cases with no spin in the narrower cells, VASP's r²SCAN+rVV10 gave the saddles' heights over their two ends within 0.008 eV of this program's on average (1.0% of their mean size), and 0.04 eV at worst."], "search": "The learned potential PET-MAD relaxed 56 starts, and then 32 changes to the lowest. The starts brought the free molecule down onto the layer or into a hole in it, or took its poses from the clean face, so a lower form may lie behind a barrier. Another learned potential relaxed the lowest again. DFT relaxed 4 of the proposed structures.", "reaction": "SiHCl3(g) → SiHCl3*", "its_energy_eV": {"covered": {"rev-vdW-DF2": -0.48, "r²SCAN+rVV10": -0.51, "optB88-vdW": -0.65, "RPBE": 0.32, "range": "0.97 eV, 198% of their mean size (0.17 eV without RPBE)", "signs": "differ, but only by RPBE's"}, "clean": {"rev-vdW-DF2": -0.4, "r²SCAN+rVV10": -0.42, "optB88-vdW": -0.5, "RPBE": 0.21}}, "rise_from_the_clean_face_eV": {"rev-vdW-DF2": -0.08, "r²SCAN+rVV10": -0.09, "optB88-vdW": -0.15, "RPBE": 0.11, "range": "0.26 eV, 242% of their mean size (0.07 eV without RPBE)", "signs": "differ, but only by RPBE's"}, "in_rev-vdW-DF2": {"bonded": "it lies clear of the slab", "bonded_on_the_clean_face": "no bond to the slab", "bonds_to_the_slab_Å": "none, and the nearest contact is 3.39 Å", "own_bonds_Å": {"Cl1–Si2": 2.05, "Si2–H3": 1.47, "Si2–Cl4": 2.05, "Si2–Cl5": 2.04}, "bader_charge_e": -0.04, "bader_charges_e": {"Cl1": -0.73, "Si2": 2.79, "H3": -0.62, "Cl4": -0.74, "Cl5": -0.73}, "work_function_eV": {"the_layer_alone": 3.85, "with_it": 4.04}, "wavenumbers_cm-1": "12 24 34 35 39 65 166 170 240 463 562 570 738 773 2242", "to_the_nearest_spectators_Å": ["Cl5–O(l) 3.04", "Cl5–H(l) 3.13", "Cl1–O(l) 3.21"], "structure_Å": "Cl1 0.00 0.00 3.56; Si2 1.85 0.82 3.88; H3 2.87 0.13 3.07; Cl4 2.32 0.66 5.87; Cl5 1.79 2.80 3.35; O(l) 0.91 5.30 1.86; H(l) 4.79 3.13 2.54; O(l) -2.14 -1.49 1.68"}, "notes": ["Some of the clean face's values are from a cell of another width."], "run_times": ["a search for a fragment's layers with the learned potential PET-MAD (190 atoms): 1,984 s on 16 vCPUs (AMD EPYC).", "anneals by molecular dynamics, and relaxations with a learned potential, and not DFT (162 atoms): 159 s on one shared H100.", "relaxations with a learned potential, and not DFT, 2 runs (162 to 167 atoms): 2 to 3 s each on one shared H100.", "rev-vdW-DF2 relaxation of a slab in our DFT code, 8 runs (162 to 167 atoms): 160 to 869 s each on 16 vCPUs (AMD EPYC, Intel Xeon).", "rev-vdW-DF2 single point on a slab in our DFT code, with a search for lower electronic states, 3 runs (162 to 167 atoms): 80 to 1,331 s each on 16 vCPUs (AMD EPYC, Intel Xeon).", "a search for a fragment's poses with the learned potential PET-MAD (125 atoms): 744 s on 16 vCPUs (Intel Xeon).", "a search for a fragment's poses among spectators with the learned potential PET-MAD (167 atoms): 830 s on 16 vCPUs (AMD EPYC).", "r²SCAN+rVV10 single point on a slab in our DFT code, with a search for lower electronic states, 2 runs (162 to 167 atoms): 442 to 513 s each on 16 vCPUs (AMD EPYC, Intel Xeon).", "optB88-vdW single point on a slab in our DFT code, with a search for lower electronic states, 2 runs (162 to 167 atoms): 122 to 316 s each on 16 vCPUs (AMD EPYC, Intel Xeon).", "RPBE single point on a slab in our DFT code, with a search for lower electronic states, 2 runs (162 to 167 atoms): 87 s each on 16 vCPUs (AMD EPYC).", "rev-vdW-DF2 force constants of an adsorbate by finite differences in our DFT code (167 atoms): 1,302 s on 16 vCPUs (AMD EPYC)."]}